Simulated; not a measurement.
{"series": "Sb adatoms on faces of Ta", "what_changes": "the face", "about": "These values are gathered from the members' own records, and the series may have further members that aren't given here. A pair of members is compared in the methods that have both. The methods disagree on it if two put it in opposite orders, each by more than any stated margin, and it's otherwise too close to tell if one is within that margin. Signs are counted likewise. A percentage is null where the mean size is within the margin. Agreement between methods doesn't show that they're right.", "quantities": [{"quantity": "barrier for hopping, in the easiest direction, in eV", "methods_and_checks": ["Plane-wave PAW in the DFT code. Sites and paths were searched on a learned potential that was corrected to each member's first method, and were converged in every semilocal one, while any hybrid's values are single points. A barrier for hopping is the highest saddle on the lowest route that was found from the adatom's lowest site to a copy of it, less that site's energy. On flat faces, mostly of metals, r²SCAN+rVV10's barriers have a median error of 26% against 87 measurements, which misses our mark of 20%."], "members": [{"member": "Ta(100)", "r²SCAN+rVV10": 2.051, "PBEsol": 2.005, "RPBE": 1.756}, {"member": "Ta(110)", "r²SCAN+rVV10": 0.466, "PBEsol": 0.467, "RPBE": 0.435}], "agreement": {"margin": 0.02, "all methods": {"on_each_member's_sign": {"agree": 2, "disagree": 0}, "on_each_pair's_order": {"agree": 1, "disagree": 0}}, "PBEsol against r²SCAN+rVV10": {"on_each_member's_sign": {"agree": 2, "disagree": 0}, "on_each_pair's_order": {"agree": 1, "disagree": 0}, "mean_difference": -0.0225, "mean_absolute_difference_as_percent_of_the_mean_size": 1.9, "mean_absolute_difference_in_changes_between_members_as_percent_of_their_mean_size": 3.0}, "RPBE against r²SCAN+rVV10": {"on_each_member's_sign": {"agree": 2, "disagree": 0}, "on_each_pair's_order": {"agree": 1, "disagree": 0}, "mean_difference": -0.163, "mean_absolute_difference_as_percent_of_the_mean_size": 13.0, "mean_absolute_difference_in_changes_between_members_as_percent_of_their_mean_size": 16.7}}}, {"quantity": "adsorption energy, in eV", "methods_and_checks": ["Plane-wave PAW in the DFT code. Sites and paths were searched on a learned potential that was corrected to each member's first method, and were converged in every semilocal one, while any hybrid's values are single points. An adsorption energy is from the clean slab and the free atom, and is negative where the atom binds. Against 26 measured adsorption energies of metal atoms, nearly all on metals, r²SCAN+rVV10's median error is 26% (0.53 eV; always guessing the measured median gives 15%), and it binds too strongly in 21. That misses our mark of 10%."], "members": [{"member": "Ta(100)", "r²SCAN+rVV10": -5.792, "PBEsol": -5.832, "RPBE": -4.885}, {"member": "Ta(110)", "r²SCAN+rVV10": -4.797, "PBEsol": -4.89, "RPBE": -4.058}], "agreement": {"margin": 0.02, "all methods": {"on_each_member's_sign": {"agree": 2, "disagree": 0}, "on_each_pair's_order": {"agree": 1, "disagree": 0}}, "PBEsol against r²SCAN+rVV10": {"on_each_member's_sign": {"agree": 2, "disagree": 0}, "on_each_pair's_order": {"agree": 1, "disagree": 0}, "mean_difference": -0.0665, "mean_absolute_difference_as_percent_of_the_mean_size": 1.3, "mean_absolute_difference_in_changes_between_members_as_percent_of_their_mean_size": 5.3}, "RPBE against r²SCAN+rVV10": {"on_each_member's_sign": {"agree": 2, "disagree": 0}, "on_each_pair's_order": {"agree": 1, "disagree": 0}, "mean_difference": 0.823, "mean_absolute_difference_as_percent_of_the_mean_size": 15.5, "mean_absolute_difference_in_changes_between_members_as_percent_of_their_mean_size": 16.9}}}]}